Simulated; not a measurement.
{"formula": "HoMn6Sn6", "space_group": "P6/mmm", "property": "orbital make-up of the electronic states", "method": {"name": "r²SCAN, with Löwdin's projections of the states", "program": "our DFT code", "known_error": "In our tests on 61 crystals, our DFT code and VASP agreed within 0.05 eV on a centre and 1 point on a share nine times in ten, but another choice of orbitals often changes a share by 10 to 60% of itself, and typically moves a centre by 0.1 eV, or by 0.3 for an early metal's d and 0.7 for a metal's p."}, "notes": ["Our DFT code projects the states on free atoms' orbitals, made orthogonal by Löwdin's method, and our own script averages over energy, so counts and shares are approximate.", "A shell's centre is the mean energy of the middle 80% of its filled states, over all its element's atoms, and its marks are the means around their 10% and 90% points. Its count includes its share of the bonds, so a formally empty shell has one too.", "Energies are from the Fermi level, and states are counted down to −12 eV, or −17 for Ho 5d, Sn 5s and Sn 5p. A shell may have gaps between its marks, so its centre is a mean and needn't be a level. Weight in a distant band can pull a mark far out, and the centre too.", "Densities of states are of both spins, and are converged to about 5%, except beside narrow peaks and in dips. Those at the Fermi level are averaged over about 0.1 eV, so beside a steep edge they take in its tail.", "The rest of the states lies in shells that aren't named, such as most elements' outer s, or in no orbital, as between the atoms. Most metals' empty p shells aren't projected on, so their neighbours' counts and shares take in part of that weight.", "The d shell of Ho is wide enough to take in part of the neighbours' states, so its weight in the filled states and at the Fermi level can be too high.", "These states are calculated without spin–orbit coupling, which would split Sn 5p.", "The remaining notes are on the crystal's structure and ground state.", "Ho is calculated as trivalent, with its 4f electrons held in the core, so their moment and levels are left out. Its PAW file is pslibrary's, regenerated with an added f projector that was set by agreement with VASP.", "The ground state's values with spin–orbit coupling are our DFT code's without it, plus the changes that VASP finds in r²SCAN, since our DFT code can't add it with our PAW files that hold 4f electrons in the core.", "r²SCAN can give a metal moments that are too large, or that the real one lacks, and can choose the wrong order.", "r²SCAN's large moments on Mn made several metals' volumes over 5% too large in our tests."], "caution": "The crystal's structure or ground state is in some doubt; see the notes after the results.", "structure": {"cell": {"a": 5.64, "c": 9.074}, "sites": [["Ho", "1a", 0, 0, 0], ["Mn", "6i", 0.5, 0, 0.2469], ["Sn", "2c", "1/3", "2/3", 0], ["Sn", "2d", "1/3", "2/3", 0.5], ["Sn", "2e", 0, 0, 0.338]], "relaxed_in": "r²SCAN", "starting_structure": "a calculated one from the Materials Project"}, "values": {"filled_shells": {"Ho 5d": {"electrons_per_atom": 2.4, "centre_eV": -2.59, "lower_mark_eV": -7.4, "upper_mark_eV": -0.4}, "Mn 3d": {"electrons_per_atom": 5.7, "centre_eV": -2.78, "lower_mark_eV": -4.2, "upper_mark_eV": -0.8}, "Sn 5s": {"electrons_per_atom": 1.5, "centre_eV": -7.7, "lower_mark_eV": -10.1, "upper_mark_eV": -3.0}, "Sn 5p": {"electrons_per_atom": 3.0, "centre_eV": -3.26, "lower_mark_eV": -7.0, "upper_mark_eV": -0.8}}, "states_at_the_fermi_level_per_eV_per_atom": 0.52, "mean_states_per_eV_per_atom_in_ranges_from_the_fermi_level": {"−1.5 to 0 eV": 0.6, "−0.3 to 0 eV": 0.69, "0 to 0.3 eV": 0.57, "0 to 1.5 eV": 0.61}, "shares_at_the_fermi_level_percent": {"Mn 3d": 59, "Sn 5p": 23, "Ho 5d": 8, "Sn 5s": 2, "the rest": 8}, "states_at_the_fermi_level_per_eV_per_atom_of_its_element": {"Ho 5d": 0.56, "Mn 3d": 0.66, "Sn 5s": 0.024, "Sn 5p": 0.26}}, "ground_state": {"method": "r²SCAN", "program": "our DFT code", "energy_above_hull_meV_per_atom": 2, "magnetic_order_without_4f_moments": "antiferromagnetic", "kind_of_order_is_decided_in_this_method": false}, "notes_on_the_results": {"notes": ["Within 1.5 eV of the Fermi level the density of states, per eV and atom and averaged over about 0.1 eV, is highest (0.80) at the upper end of that range. Within 1.5 eV of the Fermi level it is lowest (0.48) at +0.70 eV.", "The remaining notes are on the crystal's structure and ground state.", "The magnetic order is undecided, since the lowest states are too close to rank with confidence.", "In its magnetic order, a distortion strains the crystal by up to 0.5% and shifts atoms by up to 0.03 Å, which is averaged out in the structure that is given."]}, "run_times": {"this_property": ["Our DFT code, r²SCAN single point with density of states (26 atoms, 196 k-points, 1,152-point k-mesh for the density of states, spin-polarised): 10 min on 16 vCPUs (AMD EPYC)."]}}